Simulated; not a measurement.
{"material": "amorphous SiO₂/largely crystalline HfO₂ with an oxide layer of 50% Ba and 50% Sr", "family": "dipole layers between amorphous silica and largely crystalline hafnia", "design": {"dopant": "Ba", "codopant": "Sr", "share": 50}, "added_cations_1e14_per_cm2": {"Ba": 3.63, "Sr": 3.63}, "method": "Learned potentials made this structure. NEP89 quenched the two films, and PET-MAD relaxed them, and then, with every mass set to 25 u, melted the middle of the stack at 5000 K, held it at 3200 K for 4.5 ps, cooled it to 1400 K in 9 ps and then to 100 K, and relaxed it. r²SCAN at 500 eV (PAW, Γ point, dipole correction) then relaxed it for up to 12 steps, towards 0.12 eV/Å. Atoms tagged 0 stayed where the potentials put them, and those tagged 2 moved as one body. The undoped stacks' and crystalline oxides' values were calculated beforehand in the DFT code, with the same PAW files. A threshold shift is the vacuum step of a blank, which is the same stack with a layer of HfO₂, less this stack's.", "check_against_measurements": "This method missed its check: for six elements, differences between mean shifts were 0.32 V off, where 0.25 was allowed and predicting no change gives 0.44. That supports a large change's direction, and not its size. The other quantities are unchecked. No measured shift was compared for Ba. Measured with Sr alone, in other stacks: the most negative of five caps of unknown dose (Kirsch et al., Applied Physics Letters, 2008), whose shifts were 0.25 to 0.6 V in size (Sivasubramani et al., VLSI Symposium 2007).", "limits": "There is no silicon channel, gate metal or fixed charge, and the layer was put at the interface by hand. The potentials have no explicit long-range electrostatics. PET-MAD's energies favour large dipoles more than r²SCAN's do, so it probably exaggerates differences between layers. The slab's free faces can set its gap. The melt's height is fixed by an assumed volume for each oxide, which the added thickness mostly repeats.", "note": "This is one small glass. Its step scatters from glass to glass by 0.6 to 1.2 V, depending on the layer, so only the mean of many is a prediction. A state's shares are as the DFT code divides it among the atoms, and another division would give other shares.", "zero_of_the_shifts": "The blank only adds HfO₂ to HfO₂, which should shift nothing, yet its vacuum step lies 0.26 ± 0.05 V from that of the stack with no layer, for an unknown cause. So the zero of these shifts is unsure by about that much, and those from the blank were mostly more negative than the measured ones.", "threshold_shift_of_all_cells_V": {"mean": -1.174, "standard_error": 0.09, "cells": 127, "mean_from_the_stack_with_no_layer": -0.912}, "r2SCAN": {"vacuum_step_hafnia_less_silica_eV": 1.002, "slab_gap_eV": 2.953, "highest_filled_state_shares": {"O": 0.96, "Si": 0.0, "Hf": 0.04, "Ba": 0.0, "Sr": 0.0}, "lowest_empty_state_shares": {"O": 0.71, "Si": 0.2, "Hf": 0.0, "Ba": 0.08, "Sr": 0.01}, "threshold_shift_V": -2.093, "largest_force_left_eV_per_angstrom": 0.107, "dopants": {"Ba": {"effective_coordination_number": 4.64, "oxygen_bond_angstrom": 2.678, "share_of_its_oxygens_on_Si": 0.68, "share_of_its_oxygens_on_Hf": 0.32}, "Sr": {"effective_coordination_number": 5.2, "oxygen_bond_angstrom": 2.485, "share_of_its_oxygens_on_Si": 0.21, "share_of_its_oxygens_on_Hf": 0.79}}, "Si_O_Si_bridges": 46, "oxygens_on_one_Si": 5, "O_O_bonds": 0}, "structure_from_the_learned_potentials": {"cell_angstrom": [10.5, 10.5, 30.0], "elements": "O O O Si O O Si Si O O O O O O Si O O Si Si O O O Si O O Si Si Si Si O O O Si Si O O O O O O O O O Si O Si O O O O O O Si Si Si O Si O Si O Si O O Si O Si Si O O O O O O O Hf Hf O O O Hf O O O Hf O Hf Hf O O O O Hf O Hf O O Hf O Hf O Hf O O Hf O Hf O O O O O O Hf O O O O Hf Hf Hf O O O O O Hf O Hf O O O Hf Hf Hf O O Hf O Hf O O O O O O O O O O O O Ba Ba Ba Sr Sr Sr Sr O Ba", "tags": "0101010001001100011110011111000000101000011100110011001110000000111100112121111221111222211111112111122221221222211122112221111212112112212211211111111111111111", "positions_angstrom": [[1.491, 1.993, 9.055], [2.674, 3.758, 10.797], [9.067, 2.102, 5.549], [4.713, 6.201, 13.383], [9.126, 8.83, 7.707], [3.454, 7.225, 12.948], [10.117, 4.784, 8.431], [3.852, 3.66, 6.718], [1.049, 8.034, 7.773], [5.333, 8.482, 10.333], [8.272, 7.332, 5.706], [5.706, 0.946, 8.276], [7.522, 2.304, 9.744], [0.285, 10.128, 9.33], [5.2, 6.271, 7.333], [8.322, 10.027, 5.511], [3.523, 3.583, 8.278], [0.734, 0.995, 10.102], [3.073, 3.668, 12.392], [0.964, 8.33, 12.266], [6.809, 9.174, 12.53], [2.605, 4.09, 5.806], [10.39, 8.672, 8.709], [1.746, 0.78, 11.332], [7.914, 7.806, 14.659], [8.801, 2.948, 10.554], [6.09, 9.701, 11.17], [10.315, 7.311, 11.595], [1.323, 4.971, 6.18], [8.034, 4.657, 5.903], [4.728, 7.453, 6.327], [4.507, 6.543, 8.78], [7.152, 0.854, 9.027], [3.943, 8.838, 6.623], [2.81, 7.874, 10.487], [4.949, 4.838, 6.628], [0.243, 5.861, 11.955], [9.481, 3.463, 7.727], [6.614, 1.457, 5.83], [8.233, 0.871, 7.808], [0.058, 4.29, 5.441], [7.243, 10.157, 10.093], [4.779, 6.131, 14.954], [4.031, 7.979, 9.459], [1.112, 4.947, 7.808], [1.286, 8.006, 6.161], [9.922, 1.79, 10.683], [3.779, 1.521, 10.074], [4.82, 10.1, 6.196], [6.773, 6.34, 7.594], [9.529, 4.386, 9.909], [10.098, 7.687, 9.986], [9.26, 3.594, 6.11], [5.319, 1.043, 6.686], [2.877, 2.74, 9.521], [4.331, 4.754, 12.635], [3.489, 0.796, 11.57], [9.29, 6.03, 7.791], [9.034, 8.709, 6.082], [0.013, 8.662, 5.433], [8.076, 6.075, 6.71], [2.578, 8.879, 5.772], [1.52, 6.485, 5.683], [8.101, 0.973, 6.185], [5.209, 0.438, 11.629], [2.604, 8.322, 12.061], [7.441, 7.792, 13.167], [3.257, 9.767, 12.369], [3.565, 8.89, 8.202], [4.25, 2.17, 6.29], [3.574, 2.083, 12.664], [8.182, 3.585, 11.883], [6.884, 5.402, 23.861], [2.582, 3.666, 20.639], [4.172, 5.639, 23.961], [9.245, 1.595, 16.885], [3.156, 2.171, 18.56], [8.601, 0.404, 19.051], [3.202, 5.022, 18.413], [4.289, 1.737, 24.0], [8.196, 0.288, 24.003], [4.446, 2.168, 15.615], [7.737, 3.969, 20.892], [9.179, 9.078, 20.004], [7.592, 0.365, 16.586], [6.954, 7.33, 23.174], [1.39, 3.595, 22.392], [5.25, 7.352, 24.394], [10.47, 3.52, 23.98], [5.694, 0.274, 20.467], [1.146, 7.429, 16.727], [1.49, 3.707, 18.74], [4.958, 7.048, 19.844], [4.21, 3.242, 17.209], [8.287, 1.346, 21.629], [4.982, 9.489, 18.228], [9.546, 9.11, 23.796], [5.256, 3.746, 20.381], [4.33, 1.889, 20.169], [0.149, 10.456, 20.526], [9.665, 1.763, 20.113], [8.013, 8.088, 24.567], [8.299, 6.212, 22.03], [9.162, 5.139, 23.554], [5.679, 1.986, 22.567], [6.65, 0.061, 18.399], [2.703, 2.146, 22.919], [4.882, 5.426, 22.146], [0.346, 2.022, 18.349], [2.318, 5.052, 23.398], [2.967, 0.029, 24.16], [8.471, 9.043, 22.086], [6.374, 3.908, 22.412], [7.872, 5.649, 18.863], [2.864, 0.701, 20.679], [2.647, 8.519, 19.166], [10.245, 6.799, 24.04], [4.162, 8.966, 23.63], [3.808, 5.445, 20.285], [4.343, 8.92, 20.136], [4.619, 3.687, 24.475], [5.48, 0.047, 24.12], [8.007, 3.326, 23.459], [8.437, 2.791, 18.438], [3.263, 9.145, 21.89], [9.328, 5.41, 20.244], [5.727, 4.547, 17.466], [9.374, 1.831, 23.337], [0.242, 0.489, 16.094], [0.194, 0.382, 23.948], [7.454, 8.718, 18.968], [6.904, 3.863, 18.958], [6.816, 0.146, 22.495], [1.112, 7.32, 18.72], [1.904, 3.865, 13.476], [2.865, 7.38, 23.856], [1.676, 0.25, 22.427], [2.215, 6.458, 20.845], [1.282, 6.857, 22.649], [5.787, 8.801, 22.227], [0.359, 1.875, 21.939], [0.069, 5.22, 22.075], [0.824, 8.826, 22.763], [5.672, 2.012, 18.444], [10.15, 7.285, 20.329], [10.454, 3.645, 20.266], [8.691, 7.448, 12.114], [8.798, 2.683, 15.349], [6.218, 6.668, 12.756], [0.37, 5.404, 18.598], [2.15, 3.515, 16.64], [7.185, 5.792, 10.448], [2.33, 5.796, 15.485], [9.786, 4.368, 13.673], [6.145, 7.025, 17.662], [9.744, 8.785, 16.071], [2.107, 1.787, 14.903], [1.731, 0.082, 18.402], [10.348, 8.857, 18.369], [6.536, 1.634, 14.414]]}, "structure_after_r2SCAN": {"cell_angstrom": [10.5, 10.5, 30.0], "elements": "O O O Si O O Si Si O O O O O O Si O O Si Si O O O Si O O Si Si Si Si O O O Si Si O O O O O O O O O Si O Si O O O O O O Si Si Si O Si O Si O Si O O Si O Si Si O O O O O O O Hf Hf O O O Hf O O O Hf O Hf Hf O O O O Hf O Hf O O Hf O Hf O Hf O O Hf O Hf O O O O O O Hf O O O O Hf Hf Hf O O O O O Hf O Hf O O O Hf Hf Hf O O Hf O Hf O O O O O O O O O O O O Ba Ba Ba Sr Sr Sr Sr O Ba", "tags": "0101010001001100011110011111000000101000011100110011001110000000111100112121111221111222211111112111122221221222211122112221111212112112212211211111111111111111", "positions_angstrom": [[1.491, 1.993, 9.055], [2.708, 3.779, 10.714], [9.067, 2.102, 5.549], [4.606, 6.256, 13.248], [9.126, 8.83, 7.707], [3.305, 7.208, 12.86], [10.117, 4.784, 8.431], [3.852, 3.66, 6.718], [1.049, 8.034, 7.773], [5.263, 8.52, 10.299], [8.272, 7.332, 5.706], [5.706, 0.946, 8.276], [7.517, 2.332, 9.732], [0.307, 10.117, 9.337], [5.2, 6.271, 7.333], [8.322, 10.027, 5.511], [3.523, 3.583, 8.278], [0.722, 0.998, 10.1], [3.001, 3.643, 12.329], [0.838, 8.313, 12.154], [6.73, 9.112, 12.526], [2.605, 4.09, 5.806], [10.39, 8.672, 8.709], [1.715, 0.87, 11.357], [7.864, 7.246, 14.306], [8.837, 2.95, 10.583], [6.064, 9.67, 11.151], [10.173, 7.24, 11.519], [1.323, 4.971, 6.18], [8.034, 4.657, 5.903], [4.728, 7.453, 6.327], [4.507, 6.543, 8.78], [7.152, 0.854, 9.027], [3.943, 8.838, 6.623], [2.729, 7.791, 10.405], [4.949, 4.838, 6.628], [0.018, 5.847, 12.117], [9.481, 3.463, 7.727], [6.614, 1.457, 5.83], [8.233, 0.871, 7.808], [0.058, 4.29, 5.441], [7.229, 10.166, 10.097], [4.838, 6.289, 14.789], [3.993, 7.968, 9.454], [1.112, 4.947, 7.808], [1.286, 8.006, 6.161], [9.883, 1.734, 10.654], [3.757, 1.456, 9.989], [4.82, 10.1, 6.196], [6.773, 6.34, 7.594], [9.561, 4.356, 9.91], [10.184, 7.602, 9.902], [9.26, 3.594, 6.11], [5.319, 1.043, 6.686], [2.875, 2.717, 9.498], [4.237, 4.756, 12.596], [3.482, 0.784, 11.507], [9.29, 6.03, 7.791], [9.034, 8.709, 6.082], [0.013, 8.662, 5.433], [8.076, 6.075, 6.71], [2.578, 8.879, 5.772], [1.52, 6.485, 5.683], [8.101, 0.973, 6.185], [5.193, 0.421, 11.609], [2.468, 8.284, 11.957], [7.336, 7.616, 12.884], [3.188, 9.723, 12.175], [3.565, 8.89, 8.202], [4.25, 2.17, 6.29], [3.618, 2.107, 12.522], [8.16, 3.559, 11.887], [6.399, 4.884, 23.348], [2.117, 3.186, 20.158], [3.686, 5.121, 23.448], [8.864, 1.098, 16.447], [2.681, 1.651, 18.145], [8.24, -0.128, 18.464], [2.76, 4.524, 17.931], [3.803, 1.218, 23.487], [7.71, -0.231, 23.49], [3.918, 1.54, 15.213], [7.262, 3.454, 20.366], [8.756, 8.566, 19.524], [7.141, -0.011, 16.086], [6.468, 6.811, 22.661], [0.904, 3.077, 21.878], [4.765, 6.834, 23.88], [9.984, 3.001, 23.467], [5.242, -0.242, 19.969], [0.711, 6.722, 16.245], [1.03, 3.2, 18.274], [4.525, 6.516, 19.336], [3.741, 2.627, 16.772], [7.798, 0.822, 21.102], [4.598, 8.973, 17.714], [9.061, 8.592, 23.283], [4.784, 3.255, 19.858], [3.881, 1.376, 19.741], [-0.29, 9.948, 20.039], [9.184, 1.252, 19.628], [7.527, 7.569, 24.054], [7.814, 5.694, 21.516], [8.677, 4.621, 23.041], [5.194, 1.468, 22.054], [6.224, -0.418, 17.918], [2.217, 1.628, 22.405], [4.397, 4.908, 21.633], [-0.094, 1.515, 17.882], [1.832, 4.534, 22.884], [2.481, -0.49, 23.647], [7.986, 8.525, 21.572], [5.888, 3.39, 21.899], [7.429, 5.112, 18.322], [2.417, 0.19, 20.204], [2.251, 7.982, 18.61], [9.76, 6.281, 23.527], [3.676, 8.448, 23.117], [3.346, 4.95, 19.805], [3.934, 8.391, 19.633], [4.134, 3.168, 23.962], [4.994, -0.471, 23.607], [7.522, 2.808, 22.946], [7.962, 2.278, 17.967], [2.795, 8.612, 21.359], [8.851, 4.878, 19.751], [5.265, 3.964, 16.855], [8.888, 1.313, 22.824], [-0.119, 0.036, 15.613], [-0.291, -0.137, 23.434], [7.002, 8.25, 18.569], [6.423, 3.359, 18.436], [6.33, -0.372, 21.981], [0.679, 6.772, 18.294], [1.78, 3.774, 13.324], [2.38, 6.861, 23.343], [1.19, -0.268, 21.914], [1.721, 5.964, 20.295], [0.796, 6.339, 22.136], [5.301, 8.282, 21.714], [-0.13, 1.363, 21.433], [-0.417, 4.701, 21.56], [0.338, 8.308, 22.25], [5.209, 1.49, 17.988], [9.684, 6.764, 19.849], [9.985, 3.121, 19.78], [8.503, 7.459, 11.737], [8.568, 2.344, 14.986], [6.022, 6.644, 12.428], [-0.113, 4.875, 18.128], [1.678, 3.02, 16.2], [6.691, 5.154, 10.484], [2.466, 5.405, 15.413], [9.569, 4.491, 14.067], [5.815, 6.586, 17.182], [9.607, 8.31, 15.576], [1.587, 1.43, 14.4], [1.308, -0.418, 17.964], [9.968, 8.315, 17.886], [6.186, 1.418, 14.123]]}, "run_times": ["melt and quench of 2 cells with the learned potential PET-MAD, 64 runs (160 atoms): 2,020 to 5,320 s each on 4 vCPUs (AMD EPYC, Intel Xeon).", "r²SCAN relaxation, 127 runs (160 atoms): 115 to 1,219 s each on 16 vCPUs (AMD EPYC, Intel Xeon).", "HSE06 single point, 4 runs (160 atoms): 393 to 486 s each on 16 vCPUs (AMD EPYC)."]}